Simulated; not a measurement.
{"formula": "TaFeB4", "space_group": "P6/mmm", "property": "plasma frequency and Fermi velocity", "method": {"name": "r²SCAN", "program": "The DFT code and BoltzTraP2 26.3.1", "known_error": "In our tests on 28 metals, its plasma frequencies missed the measured ones by 13% in the median and were mostly too high, most of all in the magnets Fe and FeSn, at 1.7 and 2.6 times the measured."}, "notes": ["BoltzTraP2 interpolated the bands from 2392 irreducible k-points. The sums over the Fermi surface are at 300 K, without spin–orbit coupling, averaged over magnetic domains. The plasma frequency is Drude's, unscreened. All electrons are taken to have one mean free path λ, which isn't calculated. Correlations that make electrons heavier are left out.", "These are the figures of the magnetic order that is given, and can change much with that order.", "The remaining notes are on the crystal's structure and ground state.", "r²SCAN puts the magnetic metals Cr, Fe and Co too low in energy beside many of their compounds, so one that has been made can seem unstable, most of all where that element is among its competing phases.", "r²SCAN can give a metal moments that are too large, or that the real one lacks, and can choose the wrong order."], "caution": "The crystal's structure or ground state is in some doubt; see the notes after the results.", "values": {"plasma_frequency_eV": 2.66, "rms_fermi_velocity_1e5_m_per_s": 3.44, "resistivity_times_mean_free_path_1e-16_ohm_m2": 26.2, "lowest_plasma_frequency_eV": 2.63, "highest_plasma_frequency_eV": 2.71, "resistivity_times_mean_free_path_along_best_axis_1e-16_ohm_m2": 25.5, "resistivity_times_mean_free_path_along_worst_axis_1e-16_ohm_m2": 26.5}, "structure": {"cell": {"a": 3.04, "c": 6.41}, "sites": [["Ta", "1a", 0, 0, 0], ["Fe", "1b", 0, 0, 0.5], ["B", "4h", "1/3", "2/3", 0.2613]], "relaxed_in": "r²SCAN", "starting_structure": "a calculated one from the Open Quantum Materials Database"}, "ground_state": {"method": "r²SCAN", "program": "dft", "energy_above_hull_meV_per_atom": 133, "magnetic_order": "antiferromagnetic"}, "notes_on_the_results": {"notes": ["The plasma frequency is 2.63 eV in the ab plane and 2.71 along c, with a root mean square of 2.66. On their own k-mesh, these sums have 0.20 states per eV and atom at the Fermi level.", "The resistivity times λ is 26.5 × 10⁻¹⁶ Ω m² in the ab plane and 25.5 along c, with a harmonic mean of 26.2.", "The remaining notes are on the crystal's structure and ground state.", "In its magnetic order, a distortion strains the crystal by up to 0.2%, which is averaged out in the structure that is given."]}, "run_times": {"this_property": ["r²SCAN single point with band energies, 9 runs (12 atoms, 1,024 k-points, spin-polarised): from 20 s (bands at 149 k-points) to 86 s (bands at 903 k-points) on 16 vCPUs, summing to 6.9 min.", "BoltzTraP2, band interpolation and Boltzmann transport, 4 runs (12 atoms): from 5 s (8 bands, 149 irreducible k-points) to 31 s (10 bands, 2,392 irreducible k-points) on 4 vCPUs (AMD EPYC), summing to 49 s.", "Together these used 1.9 vCPU-hours."]}}